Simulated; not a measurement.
{"formula": "Bi2NiPtO6", "space_group": "R3", "property": "surface energy and band edges", "of": {"face": "(1 1 -2 3)", "terminations": ["BiO, with Ni at 0.44 Å beneath it as cut", "O (out of BiO2), with O at 0.28 Å beneath it as cut"]}, "method": {"name": "r²SCAN+U (U = 2.4 eV on Ni) on a slab", "program": "dft"}, "notes": ["The cut isn't flat, but goes round some atoms.", "The cut breaks 9.6 Bi–O (2.33 to 2.44 Å), 7.6 Ni–O (2.04 to 2.11 Å) and 1.9 Pt–O (2.04 Å) bonds per nm², for the two new faces together.", "The slab's two sides differ, so its energy and stress are their means, and any pair of numbers is in the order of the terminations.", "With a U, the d or f electrons at a face may have several states, and no other was sought.", "The slab is bare and stoichiometric. A learned potential (PET-OMat) chose its cut.", "The values leave out spin–orbit coupling.", "The remaining notes are on the crystal's structure and ground state.", "In our tests on oxides of divalent Mn or Ni, the gap in r²SCAN with a U was mostly too narrow, by up to 1.8 eV.", "r²SCAN+U can choose the wrong magnetic order, or give one to a crystal that really has none."], "caution": "Some of these results are doubtful; see the notes after them.", "values": {"mean_surface_energy_J_per_m2": null, "ionisation_energy_eV": null, "electron_affinity_eV": null}, "structure": {"cell": {"a": 5.645, "c": 13.647}, "sites": [["Bi", "3a", 0, 0, 0], ["Bi", "3a", 0, 0, 0.4953], ["Ni", "3a", 0, 0, 0.2259], ["Pt", "3a", 0, 0, 0.7185], ["O", "9b", 0.097, 0.3536, 0.791], ["O", "9b", 0.0997, 0.7386, 0.2922]], "relaxed_in": "r²SCAN+U (U = 2.4 eV on Ni)", "starting_structure": "a calculated one from the Alexandria database", "slab": {"atoms": 100, "thickness_A": 24.0, "surface_cell": {"a": 5.6, "b": 9.75, "gamma": 106.4}}}, "ground_state": {"method": "r²SCAN+U", "program": "dft", "energy_above_hull_meV_per_atom": 49, "magnetic_order": "antiferromagnetic"}, "notes_on_the_results": {"notes": ["As cut, the slab has an electric field inside, from a polar cut or from charge that passes between its sides, and it wasn't relaxed. Another termination of this face needn't have one. Such a field tilts a slab's levels, and makes its energy depend on its thickness. So its figures are unreliable, and none is given as a value."], "on_the_method": {"known_error": "None applies, since it gives no value."}}, "run_times": {"this_property": ["The learned potential PET-OMat, first guess at the structure, which DFT may not use (20 atoms): 11 s on 4 vCPUs (AMD EPYC).", "The learned potential PET-OMat, screening and relaxations of candidate slabs, 8 runs: from 9 s (at most 96 atoms) to 5.8 min (at most 196 atoms, 4 faces) on 16 vCPUs (AMD EPYC), summing to 19 min.", "r²SCAN+U single point, 29 runs (spin-polarised): from 13 s (20 atoms, 56 k-points) to 30 min (60 atoms, 100 k-points, cell with vacuum) on 16 vCPUs, summing to 3.6 h.", "r²SCAN+U single point, 7 runs (spin-polarised, cell with vacuum): from 18 min to 29 min (both of those: 100 atoms, 60 k-points) on 32 vCPUs (Intel Xeon), summing to 2.6 h.", "r²SCAN+U relaxation in a fixed cell, 5 runs (spin-polarised, cell with vacuum): from 1.8 min (100 atoms, 4 k-points, 6 steps) to 25 min (100 atoms, 28 k-points, 11 steps) on 16 vCPUs, summing to 56 min.", "r²SCAN+U relaxation in a fixed cell (160 atoms, 16 k-points, spin-polarised, cell with vacuum, 6 steps): 20 min on 32 vCPUs (Intel Xeon).", "r²SCAN+U single point with band energies (160 atoms, 30 k-points, bands at 14 k-points, spin-polarised, cell with vacuum): 29 min on 32 vCPUs (Intel Xeon).", "r²SCAN+U single point with band energies (20 atoms, 32 k-points, bands at 1 k-point, spin-polarised): 15 s on 16 vCPUs (Intel Xeon).", "HSE06 single point, 2 runs (spin-polarised): 53 s (20 atoms, 32 k-points) and 24 min (60 atoms, 12 k-points, cell with vacuum) on 16 vCPUs.", "HSE06 single point, out of memory (100 atoms, 6 k-points, spin-polarised, cell with vacuum): 69 s on 16 vCPUs (Intel Xeon).", "Together these used 195 vCPU-hours.", "These runs were for 8 cuts of its faces together."]}}